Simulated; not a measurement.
{"material": "amorphous Nb₂O₅", "defect": "Hf in place of Nb", "method": "These results are calculated by density functional theory, in the hybrid HSE06 unless a key names another functional. The film is modelled by 6 periodic cells, with no surface, which were chosen from 8 for a low energy and a wide gap. First the learned potential PET-MAD-S 1.6 quenched them from the melt at about 60 K/ps, with springs to keep hot anions from pairing. r²SCAN then aged each by keeping whichever of over 100 local disturbances lowered it, and r²SCAN+rVV10 relaxed it to zero stress. Plain r²SCAN then relaxed its atoms once more. Each site is a random Nb atom of a cell. The film only relaxes about the defect, and isn't melted or annealed with it, so an impurity that was there during growth may be bonded otherwise. Our plane-wave PAW DFT code relaxed each charge at fixed volume and spin, first in r²SCAN (500 eV) from distorted starts and from the neighbouring charges' structures, and then in HSE06 (450 eV) from the best of those, at Γ. Spin–orbit coupling and zero-point motion are left out. Charged cells have Kumagai and Oba's correction, and vertical levels that of Gake et al., both in our own code, with the film's dielectric constants from perturbation theory in r²SCAN, at Γ in one to three of its cells.", "known_error": "In our tests, mostly on vacancies, H and main-group guests in oxides and nitrides, a site's thermodynamic level in HSE06 moved by 0.05 eV in VASP at the same structures (root mean square), by 0.2 in a cell four times as large, and by 0.2 with 60% more starts, which moved a mean of six sites by 0.1. Most hardly moved, and a few by 1 eV or more. Those starts moved HSE06's vertical levels by 0.4 eV, and formation energies in both HSE06 and r²SCAN by 0.2, apart from two sites in Si₃N₄. Where we compared them, HSE06's gaps of such cells lay from about 1.5 eV under measured ones (SiO₂ and AlN) to about 1 over (Nb₂O₅), so whether a level near an edge is in a real film's gap isn't settled.", "check_against_measurements": "In HSE06, eleven vertical levels in amorphous oxides were 0.9 eV from measured absorption, photoemission and detrapping energies (root mean square), which misses our bar of 0.6, though an absorption also has the attraction that these leave out. The error in a change was 1.2 eV, against 2.1 for predicting none. HSE06's thermodynamic levels in two silicate glasses failed against redox potentials in melts: under 80% of pairs were in order, and changes were worse than predicting none. A melt compensates each charge and these cells don't, and the errors follow the defect's charge, by about 1 eV for each unit.", "warnings": ["Some of these results are doubtful; see the notes after them."], "definitions": "A level is the Fermi level at which two relaxed charges are equal in energy, whatever barrier lies between them. A vertical level keeps the atoms of its first charge, and has no attraction between electron and hole. Each method's edges are its own highest filled and lowest empty levels of the same cell with nothing added. They can be tail states, and they and the film's own traps can lie on the miscoordinated atoms that a fast quench leaves. U is the level at which a charge gains an electron less that at which it loses one. It is given only at sites where every carrier is on or beside the defect, and the spin on the Hf changes in both steps with no bond between anions made or broken, so its mean needn't be the difference of the mean levels. A carrier counts as spread if under about half of it lies in a sphere of 15 atoms' volume. So small a cell can't hold a shallow, hydrogen-like state. A state with no unpaired electron is spin-restricted. Each method has its own state of each charge, which is the lowest that it found, except that one with a spread carrier has to be 0.7 eV lower to count, and one with a carrier trapped elsewhere 0.5 eV. Charges that weren't tried can be lower, as the film itself can trap further carriers. A bond is any contact within 0.45 Å of the covalent radii's sum that no third atom bridges at over 80°. Formation energies have the Fermi level at the method's own valence edge, and exchange atoms with hcp Hf and bcc Nb. They leave out what the glass itself gained, where undoing the defect shows a gain. If the Hf held all the change, its formal valence would be the charge plus 5. An atom's spin or share is that in its Voronoi cell.", "charges_tried": ["0", "−1", "−2"], "site": "5 of 6", "place_angstrom": [7.08, 8.17, 2.81], "bonds_of_the_Nb_that_was_there_in_r2scan": "O at 1.83, O at 1.95, O at 2.01, O at 2.11, O at 2.14, O at 2.17, O at 2.26 Å", "the_host_cells_atoms_by_number_of_bonds_in_r2scan": {"Nb": {"4": 1, "5": 11, "6": 17, "7": 1}, "O": {"1": 2, "2": 53, "3": 20}}, "structure_before_relaxing_made_from_the_r2scan_host": {"lattice_angstrom": [[11.765, 0.346, 0.463], [0.338, 11.772, 0.193], [0.458, 0.195, 11.737]], "positions_angstrom": {"Nb1": [0.79, 10.2, 6.24], "Nb2": [12.47, 1.19, 11.89], "Nb3": [1.49, 6.69, 4.78], "Nb4": [5.29, 5.58, -1.07], "Nb5": [4.36, 4.09, 1.73], "Nb6": [7.55, 4.98, 6.65], "Nb7": [2.2, 2.2, 2.09], "Nb8": [11.24, 4.15, 4.34], "Nb9": [8.35, 6.76, 0.3], "Nb10": [4.8, 3.25, 8.21], "Nb11": [9.08, 1.04, 11.5], "Nb12": [4.01, 11.77, 6.88], "Nb13": [5.08, 6.5, 4.51], "Nb14": [8.34, 4.84, 3.07], "Nb15": [8.82, 11.55, 6.56], "Nb16": [6.08, 11.18, 3.95], "Nb17": [5.52, 1.91, 11.16], "Nb18": [8.27, 1.8, 3.25], "Nb19": [3.33, 7.57, 1.54], "Nb20": [2.2, 5.88, 8.24], "Nb21": [0.61, 7.03, 11.44], "Nb22": [7.99, 2.19, 8.16], "Nb23": [2.38, 4.13, 10.76], "Nb24": [0.87, 10.51, 2.73], "Nb25": [4.65, 8.54, 8.69], "Nb26": [10.36, 7.91, 3.52], "Nb27": [7.58, 8.54, 6.24], "Nb28": [1.49, 10.06, 9.87], "Nb29": [3.66, 10.77, 0.98], "O30": [5.0, 7.68, 2.79], "O31": [10.03, 5.67, 3.71], "O32": [2.4, 11.08, 11.59], "O33": [6.15, 8.44, 7.46], "O34": [8.79, 1.87, 9.79], "O35": [7.27, 10.56, 5.39], "O36": [6.18, 8.22, 4.78], "O37": [1.01, 4.97, 4.19], "O38": [5.41, 7.64, 10.11], "O39": [1.24, 6.86, 9.46], "O40": [8.56, 4.01, 7.96], "O41": [12.62, 10.05, 8.58], "O42": [7.14, 1.39, 11.82], "O43": [10.91, 3.61, 5.91], "O44": [2.01, 7.26, 0.27], "O45": [4.13, 2.13, 1.07], "O46": [5.83, 4.9, 9.09], "O47": [11.71, 11.99, 1.97], "O48": [2.35, 9.48, 2.19], "O49": [8.15, 4.3, 5.12], "O50": [5.01, 11.99, 11.35], "O51": [-0.39, 7.15, 4.54], "O52": [7.17, 3.37, 2.74], "O53": [10.77, 10.81, 6.53], "O54": [2.12, 0.3, 1.94], "O55": [8.61, 5.14, 1.19], "O56": [8.76, 0.69, 4.69], "O57": [9.37, 1.28, 7.24], "O58": [3.56, 5.47, 10.35], "O59": [3.63, 4.52, 7.63], "O60": [12.64, 12.24, 10.32], "O61": [10.8, 1.99, 11.67], "O62": [3.57, 7.28, 7.94], "O63": [3.97, 2.9, 10.03], "O64": [6.37, 3.26, 7.07], "O65": [7.06, 0.58, 7.3], "O66": [2.55, 4.09, 1.18], "O67": [3.44, 6.8, 5.23], "O68": [3.22, 9.37, 9.68], "O69": [2.2, 11.53, 6.79], "O70": [5.84, 5.68, 6.0], "O71": [1.29, 6.07, 6.66], "O72": [4.59, 11.41, 5.15], "O73": [4.83, 11.02, 2.43], "O74": [0.92, 5.17, 11.52], "O75": [8.89, 7.62, 2.11], "O76": [12.29, 9.37, 11.46], "O77": [0.57, 2.5, 2.91], "O78": [7.6, 6.19, 10.76], "O79": [6.26, 2.19, 9.37], "O80": [4.62, 9.24, 12.29], "O81": [9.64, 3.17, 3.31], "O82": [1.54, 4.19, 9.13], "O83": [4.03, 1.69, 7.37], "O84": [4.74, 5.02, 3.33], "O85": [11.38, 7.35, 1.97], "O86": [6.39, 1.06, 3.55], "O87": [2.25, 7.05, 3.0], "O88": [1.86, 2.34, 11.74], "O89": [3.43, 2.86, 3.23], "O90": [4.37, 5.96, 0.87], "O91": [8.67, 0.84, 1.8], "O92": [1.03, 11.16, 4.41], "O93": [6.87, 7.86, 0.9], "O94": [7.15, 10.0, 2.79], "O95": [8.67, 8.35, 4.41], "O96": [5.46, 3.9, 0.05], "O97": [7.09, 6.17, 3.48], "O98": [10.44, 7.38, 11.3], "O99": [9.7, 11.16, 11.33], "O100": [4.34, -1.3, 7.75], "O101": [11.19, 9.64, 3.36], "O102": [1.41, 8.65, 5.49], "O103": [8.65, 9.69, 7.24], "O104": [8.22, 6.78, 6.69], "Hf105": [7.08, 8.17, 2.81]}}, "gap_in_hse06_ev": 4.34, "gap_in_r2scan_ev": 3.25, "levels": [{"charges": "0/−1", "above_valence_edge_in_hse06_ev": 1.15, "below_conduction_edge_in_hse06_ev": 3.18, "above_valence_edge_in_r2scan_ev": 0.4, "notes_on_hse06": ["Here the spin changes on the atoms beside the Hf, and hardly on the Hf itself."]}, {"charges": "−1/−2", "above_valence_edge_in_hse06_ev": 3.92, "below_conduction_edge_in_hse06_ev": 0.41, "above_valence_edge_in_r2scan_ev": 3.16, "notes_on_hse06": ["Here a carrier lies mainly on the film's atoms beyond the defect's first neighbours at charge −2, in a trap that the film has anyway or that the defect made."]}], "vertical_levels": [{"from_charge": "0", "to_charge": "−1", "above_valence_edge_in_hse06_ev": 3.12, "below_conduction_edge_in_hse06_ev": 1.22}], "gained_by_the_glass_itself_in_hse06_ev": 0.03, "gained_by_the_glass_itself_in_r2scan_ev": 0.04, "states_in_hse06": [{"charge": "0", "unpaired_electrons": 1, "carriers": "on or beside the defect", "lowest_of_the_charges_tried_at_fermi_levels": "below 1.15 eV", "formation_energy_in_r2scan_ev": -0.07, "bonds_of_the_added_Hf": "O at 1.96, O at 2.10, O at 2.13, O at 2.15, O at 2.16, O at 2.17, O at 2.21 Å", "atoms_with_most_spin": [{"atom": "O93", "spin": 0.78, "from_the_added_atom_angstrom": 2.2, "bonds": "Nb at 2.02, Hf at 2.15 Å"}, {"atom": "O75", "spin": 0.2, "from_the_added_atom_angstrom": 2.1, "bonds": "Nb at 2.01, Hf at 2.10, Nb at 2.17 Å"}], "other_minima": [{"uncorrected_energy_over_this_in_hse06_ev": 0.05, "unpaired_electrons": 1, "carriers": "some trapped elsewhere in the film"}], "unpaired_electrons_tried_in_either_method": [1], "starts": {"HSE06": 3, "r²SCAN": 12}, "largest_force_ev_per_angstrom": 0.035, "relaxed_positions_of_atoms_that_moved_over_0.15_angstrom": {"Nb2": [12.6, 1.17, 11.99], "Nb4": [5.27, 5.65, -1.23], "Nb5": [4.4, 4.34, 1.58], "Nb7": [2.34, 2.17, 2.26], "Nb9": [8.48, 6.62, 0.28], "Nb17": [5.63, 2.1, 11.22], "Nb19": [3.29, 7.73, 1.63], "Nb24": [0.75, 10.41, 2.7], "O33": [6.09, 8.73, 7.5], "O36": [6.12, 8.04, 4.87], "O41": [12.76, 10.16, 8.55], "O42": [7.24, 1.56, 11.81], "O43": [11.12, 3.49, 5.79], "O45": [4.25, 2.35, 1.29], "O46": [5.94, 4.99, 8.94], "O47": [11.64, 11.8, 1.9], "O49": [8.2, 4.47, 5.21], "O50": [5.05, 12.19, 11.54], "O53": [10.76, 10.9, 6.65], "O54": [1.92, 0.37, 1.64], "O57": [9.29, 1.41, 7.05], "O65": [7.15, 0.44, 7.48], "O66": [2.59, 4.13, 1.45], "O68": [3.16, 9.22, 9.79], "O69": [2.09, 11.7, 6.61], "O70": [5.77, 5.51, 5.97], "O72": [4.62, 11.22, 5.28], "O73": [4.64, 11.23, 2.54], "O75": [8.81, 7.66, 1.96], "O77": [0.56, 2.65, 2.65], "O80": [4.7, 9.34, 12.37], "O84": [4.65, 4.87, 3.33], "O87": [2.19, 7.18, 3.04], "O88": [1.91, 2.38, 11.55], "O89": [3.04, 2.1, 3.81], "O90": [4.43, 6.08, 0.78], "O92": [0.9, 11.14, 4.33], "O93": [7.1, 8.0, 0.76], "O94": [6.97, 10.09, 2.85], "O96": [5.47, 3.97, -0.1], "O97": [6.99, 6.06, 3.39], "O98": [10.53, 7.15, 11.22], "O100": [3.98, -1.24, 7.83], "O104": [7.98, 6.82, 6.84]}}, {"charge": "−1", "unpaired_electrons": 0, "lowest_of_the_charges_tried_at_fermi_levels": "above 1.15 eV and below 3.92 eV", "formation_energy_in_r2scan_ev": 0.33, "correction_included_in_hse06_ev": -0.05, "bonds_of_the_added_Hf": "O at 1.98, O at 2.05, O at 2.13, O at 2.14, O at 2.19, O at 2.21, O at 2.28 Å", "unpaired_electrons_tried_in_either_method": [0], "starts": {"HSE06": 1, "r²SCAN": 12}, "largest_force_ev_per_angstrom": 0.016, "relaxed_positions_of_atoms_that_moved_over_0.15_angstrom": {"Nb2": [12.61, 1.15, 11.97], "Nb4": [5.29, 5.63, -1.23], "Nb5": [4.4, 4.31, 1.59], "Nb7": [2.35, 2.13, 2.23], "Nb8": [11.33, 4.04, 4.27], "Nb9": [8.35, 6.6, 0.25], "Nb11": [9.2, 1.16, 11.54], "Nb17": [5.61, 2.07, 11.21], "Nb24": [0.74, 10.37, 2.67], "Nb26": [10.3, 7.73, 3.59], "O30": [4.89, 7.58, 2.77], "O32": [2.48, 11.0, 11.46], "O33": [6.09, 8.66, 7.44], "O36": [6.12, 8.06, 4.83], "O41": [12.71, 10.18, 8.53], "O42": [7.21, 1.54, 11.82], "O43": [11.14, 3.31, 5.77], "O45": [4.26, 2.32, 1.31], "O46": [5.86, 4.95, 8.95], "O47": [11.64, 11.76, 1.86], "O49": [8.22, 4.45, 5.16], "O50": [5.04, 12.17, 11.52], "O54": [1.93, 0.33, 1.62], "O55": [8.51, 4.9, 1.11], "O56": [8.66, 0.8, 4.75], "O61": [10.95, 1.98, 11.74], "O66": [2.59, 4.1, 1.4], "O69": [2.13, 11.65, 6.57], "O70": [5.77, 5.51, 5.97], "O72": [4.67, 11.25, 5.2], "O73": [4.66, 11.12, 2.5], "O75": [8.83, 7.05, 2.26], "O77": [0.56, 2.62, 2.6], "O84": [4.58, 4.87, 3.33], "O88": [1.93, 2.35, 11.55], "O89": [3.01, 2.08, 3.79], "O90": [4.42, 6.04, 0.75], "O92": [0.92, 11.12, 4.28], "O93": [7.11, 7.86, 0.77], "O96": [5.46, 3.94, -0.1], "O97": [6.92, 6.01, 3.47], "O100": [4.04, -1.27, 7.76], "O101": [11.14, 9.5, 3.37], "O104": [8.02, 6.81, 6.76]}}, {"charge": "−2", "unpaired_electrons": 1, "carriers": "some trapped elsewhere in the film", "lowest_of_the_charges_tried_at_fermi_levels": "above 3.92 eV", "formation_energy_in_r2scan_ev": 3.49, "correction_included_in_hse06_ev": -0.06, "bonds_of_the_added_Hf": "O at 1.98, O at 2.05, O at 2.13, O at 2.14, O at 2.17, O at 2.21, O at 2.27 Å", "atoms_with_most_spin": [{"atom": "Nb5", "spin": 0.7, "from_the_added_atom_angstrom": 4.8, "bonds": "O at 1.86, O at 1.95, O at 2.05, O at 2.06, O at 2.08 Å"}], "other_minima": [{"uncorrected_energy_over_this_in_hse06_ev": 0.15, "unpaired_electrons": 1}], "unpaired_electrons_tried_in_either_method": [1], "starts": {"HSE06": 2, "r²SCAN": 13}, "largest_force_ev_per_angstrom": 0.035, "relaxed_positions_of_atoms_that_moved_over_0.15_angstrom": {"Nb2": [12.61, 1.13, 11.95], "Nb5": [4.5, 4.21, 1.67], "Nb7": [2.38, 2.19, 2.15], "Nb8": [11.36, 4.03, 4.21], "Nb9": [8.35, 6.6, 0.25], "Nb11": [9.2, 1.15, 11.53], "Nb14": [8.42, 4.98, 3.01], "Nb24": [0.77, 10.38, 2.67], "Nb26": [10.33, 7.74, 3.58], "O32": [2.47, 10.98, 11.44], "O33": [6.14, 8.62, 7.47], "O41": [12.7, 10.16, 8.51], "O43": [11.19, 3.24, 5.69], "O45": [4.28, 2.19, 1.26], "O47": [11.65, 11.76, 1.86], "O49": [8.23, 4.44, 5.15], "O50": [5.04, 12.1, 11.48], "O54": [1.95, 0.35, 1.59], "O55": [8.51, 4.9, 1.1], "O56": [8.66, 0.83, 4.74], "O61": [10.95, 1.97, 11.73], "O68": [3.17, 9.23, 9.68], "O69": [2.16, 11.63, 6.6], "O72": [4.67, 11.26, 5.19], "O73": [4.68, 11.07, 2.49], "O75": [8.84, 7.04, 2.26], "O77": [0.56, 2.64, 2.49], "O84": [4.57, 4.9, 3.4], "O88": [1.91, 2.32, 11.46], "O89": [3.0, 2.17, 3.73], "O90": [4.4, 6.06, 0.76], "O91": [8.66, 1.0, 1.82], "O93": [7.13, 7.89, 0.78], "O96": [5.46, 3.9, -0.12], "O97": [6.94, 6.02, 3.49], "O100": [4.1, -1.3, 7.74], "O104": [8.08, 6.81, 6.75]}}], "notes_on_the_results": {"warnings": ["A later check found that this learned potential's quench tends to leave Nb₂O₅ too open. We haven't tested how that affects the defects."]}}